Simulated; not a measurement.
{"formula": "CaLaCuTeS2", "space_group": "Cmcm", "property": "band gap under pressure", "method": {"name": "r²SCAN+rVV10, from cells of slightly less and more volume with the shape and atoms relaxed, at 0 K", "program": "dft", "known_error": "In our tests of r²SCAN on nine mostly stiff crystals without moments, the gap's dE/d ln V was on average 1.0 eV from the measured one and its dE/dP 7 meV per GPa, though a soft crystal's error per GPa can be many times that."}, "notes": ["The slopes leave out spin–orbit coupling, which can change them.", "The remaining notes are on the crystal's structure and ground state.", "r²SCAN+rVV10 puts Cu's and Ag's filled d levels too high, so such a compound's gap is typically 0.6 to 1.1 eV too narrow, and can close."], "caution": "Some of these results are doubtful; see the notes after them.", "structure": {"cell": {"a": 4.044, "b": 13.426, "c": 11.54}, "sites": [["Ca", "4c", 0, 0.2093, 0.25], ["La", "4a", 0, 0, 0], ["Cu", "4c", 0, 0.519, 0.25], ["Te", "4c", 0, 0.8939, 0.25], ["S", "8f", 0, 0.3719, 0.5949]], "relaxed_in": "r²SCAN+rVV10", "starting_structure": "a calculated one from the Open Quantum Materials Database"}, "values": {"gap_slope_with_pressure_meV_per_GPa": 18.4, "gap_slope_with_log_volume_eV": -0.77, "least_direct_gap_slope_with_log_volume_eV": -0.77, "hydrostatic_bulk_modulus_GPa": 42.1}, "ground_state": {"method": "r²SCAN+rVV10", "program": "dft", "energy_above_hull_meV_per_atom": 125, "band_gap_eV": 1.03, "band_gap_with_spin_orbit_eV": 1.0, "magnetic_order": "none"}, "notes_on_the_results": {"notes": ["With 2% less and more volume (steps of 0.02 in ln V), and the shape and atoms relaxed, the pressure changes by +0.88 and −0.80 GPa, which is a bulk modulus of 42.1 GPa. Each 1% of volume changes a by 0.21%, b by 0.48% and c by 0.31%.", "The r²SCAN+rVV10 gap changes by +14 meV when squeezed and by −17 meV when stretched, so dE/d ln V is −0.77 eV and dE/dP is 18.4 meV per GPa.", "The gap stays direct, so the least direct gap has nearly the same slope.", "A slope of under 1 eV in the volume is within the method's error, so even its sign is unsure."]}, "run_times": {"this_property": ["r²SCAN+rVV10 relaxation in a fixed cell, 6 runs (12 atoms, 144 k-points): from 14 s (2 steps) to 39 s (5 steps) on 16 vCPUs (Intel Xeon), summing to 2.2 min.", "r²SCAN+rVV10 single point with band energies, 3 runs (12 atoms, 40 k-points, bands at 31 k-points): 16 to 17 s each on 4 vCPUs (Intel Xeon), summing to 49 s.", "Together these used 39 vCPU-minutes."]}}